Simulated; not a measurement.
{"formula": "La5Ni2Te", "space_group": "I4/mcm", "property": "relaxed structure and formation energy", "method": {"name": "r²SCAN", "program": "dft", "known_error": "On alloys and other crystals with few anions or none in our tests, it missed measured formation enthalpies by 0.05 eV per atom and volumes by 1.5% on average. Its competing phases and elements may have used any of our builds. Put on one zero, their energies agreed within 0.13 meV per atom in nine of ten, but about one magnetic run in fifty ended in another state."}, "notes": ["The values with spin–orbit coupling rest on a further run, with no atom moved. All the others leave it out.", "The hull is built from a list of measured and predicted phases of these elements, in the same method. Most of those were relaxed by a learned potential and then loosely by DFT, which in a few left the potential's cell as it was.", "In our tests the cohesive energies of 22 transition metals missed by 0.4 eV per atom on average, and a compound carries its elements' errors in proportion.", "The states at the Fermi level are averaged over about 0.1 eV.", "A label such as La1 counts that element's sites, in the structure's order.", "Our list of phases has no other structure of this formula, so none was compared."], "caution": "Some of these results are doubtful; see the notes after them.", "structure": {"cell": {"a": 8.121, "c": 13.766}, "sites": [["La", "4c", 0, 0, 0], ["La", "16l", 0.147, 0.647, 0.1343], ["Ni", "8h", 0.3365, 0.8365, 0], ["Te", "4a", 0, 0, 0.25]], "relaxed_in": "r²SCAN", "before_relaxation": {"source": "a calculated one from the Alexandria database", "space_group": "I4/mcm", "cell": {"a": 8.088, "c": 13.854}, "sites": [["La", "4c", 0, 0, 0], ["La", "16l", 0.1487, 0.6487, 0.1358], ["Ni", "8h", 0.3451, 0.8451, 0], ["Te", "4a", 0, 0, 0.25]]}}, "values": {"formation_energy_eV_per_atom": -0.56, "energy_above_hull_meV_per_atom": 57, "cohesive_energy_eV_per_atom": 4.46, "band_gap_eV": 0.0, "states_at_fermi_level_per_eV_per_atom": 0.9, "unenhanced_sommerfeld_coefficient_mJ_per_K2_per_mol_of_atoms": 2.12, "density_g_per_cm3": 6.87, "volume_Å3_per_atom": 28.37, "magnetic_order": "none", "kind_of_order_is_decided_in_this_method": false, "list_of_orders": [{"order": "parallel spins on Ni with La1 opposed (0.2 μB on Ni)", "energy_meV_per_magnetic_atom": 0}, {"order": "no moments", "energy_meV_per_magnetic_atom": 1.0}], "formation_energy_with_spin_orbit_eV_per_atom": -0.56, "band_gap_with_spin_orbit_eV": 0.0, "states_at_fermi_level_with_spin_orbit_per_eV_per_atom": 0.9, "dimensions_of_bonding": 3, "is_polar": false, "nearest_neighbours_Å": {"La–Ni": 2.86, "La–Te": 3.44}, "neighbours": {"La1": "4 Ni at 3.04 Å, 2 Te at 3.44 Å and 8 La at 3.61 Å", "La2": "3 Ni (1 at 2.86 and 2 at 3.13 Å), 7 La at 3.38 to 3.98 Å and 2 Te at 3.49 Å", "Ni": "8 La (2 at 2.86, 2 at 3.04 and 4 at 3.13 Å)", "Te": "10 La (2 at 3.44 and 8 at 3.49 Å)"}, "shortest_distances_of_other_pairs_Å": {"Ni–Ni": 3.76}, "lowest_mixture_of_other_formulas": [{"formula": "La7Ni3", "space_group": "P6_3mc", "share_of_atoms": 0.625, "formation_energy_eV_per_atom": -0.2, "structure_is_from": "the Materials Project"}, {"formula": "LaTe", "space_group": "Fm-3m", "share_of_atoms": 0.25, "formation_energy_eV_per_atom": -1.836, "structure_is_from": "the Materials Project"}, {"formula": "LaNi", "space_group": "Cmcm", "share_of_atoms": 0.125, "formation_energy_eV_per_atom": -0.264, "structure_is_from": "the Materials Project"}], "energy_above_that_mixture_meV_per_atom": 57}, "notes_on_the_results": {"notes": ["DFT reaches this structure both by itself and after a learned potential has taken the relaxation's first steps. No distortion of lower symmetry was looked for, except any that an order of spins or orbitals brings, so the crystal may be unstable against one.", "The formation energy is relative to double hcp La, ferromagnetic fcc Ni and trigonal Te.", "The magnetic order is undecided, since the lowest states are too close to rank with confidence. One of them has a net moment of 0.7 μB per formula unit, and the values are for another.", "This is the lowest state found from ten collinear starts. The list's distances and energies, per magnetic atom, are from rougher runs with fewer k-points, on the structure relaxed from parallel spins. With the two compared states relaxed and with the full k-points, this state lies 0.5 meV per magnetic atom below parallel spins. The atoms that count as magnetic here are 1/5 of the La and all of the Ni."]}, "run_times": {"relaxation_and_ground_state": ["The learned potential PET-OMat, first guess at the structure, which DFT may not use (16 atoms): 14 s on 4 vCPUs (AMD EPYC).", "r²SCAN single point, 16 runs (16 atoms): from 12 s (75 k-points, light settings) to 83 s (75 k-points, spin-polarised, light settings) on 4 vCPUs (Intel Xeon), summing to 15 min.", "r²SCAN single point, 18 runs (spin-polarised): from 18 s (32 atoms, 36 k-points, light settings) to 2.0 min (16 atoms, 75 k-points, light settings) on 16 vCPUs, summing to 13 min.", "r²SCAN relaxation, 5 runs (16 atoms): from 14 s (5×5×5 k-mesh, 5 steps) to 99 s (5×5×5 k-mesh, spin-polarised, 6 steps) on 16 vCPUs, summing to 5.6 min.", "r²SCAN single point with band energies (16 atoms, 5×5×5 k-mesh, bands at 59 k-points): 31 s on 16 vCPUs (Intel Xeon).", "r²SCAN single point with density of states (16 atoms, 75 k-points, 600-point k-mesh for the density of states): 34 s on 16 vCPUs (Intel Xeon).", "r²SCAN+SOC single point with density of states (16 atoms, 75 k-points, 600-point k-mesh for the density of states): 53 s on 16 vCPUs (AMD EPYC).", "Together these used 6.5 vCPU-hours."]}}